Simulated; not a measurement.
{"formula": "CaIrF6", "space_group": "C2/m", "property": "band gap", "method": {"name": "HSE06, without phonons or spin–orbit coupling", "program": "The DFT code (and the DFT code for the ground state's spin–orbit coupling)", "known_error": "In our one test on a magnet of a 4d or 5d metal HSE06's gap was about 2 eV wider than the measured one, and in 44 magnetic insulators of 3d metals it missed by 0.7 eV on average."}, "notes": ["Whether the gap is direct is judged in the zone of the magnetic cell, which is twice as large as the crystal's primitive cell and folds its bands.", "Spin–orbit coupling, which is left out, may change this gap.", "An atomic sphere holds only a third to three quarters of a 4d or 5d ion's spin.", "The remaining notes are on the crystal's structure and ground state.", "The magnetic orders were compared without spin–orbit coupling, which is strong on Ir, and can change which is lowest.", "r²SCAN+rVV10 can choose the wrong magnetic order, or give one to a crystal that really has none."], "caution": "The crystal's structure or ground state is in some doubt; see the notes after the results.", "values": {"band_gap_eV": 2.15, "gap_type": "indirect, but nearly direct", "least_direct_gap_eV": 2.17, "band_gap_with_spin_orbit_eV": null, "sizes_of_the_largest_moments_within_atomic_spheres_μB": {"Ir": 0.53}}, "structure": {"cell": {"a": 5.486, "b": 7.718, "c": 5.103, "beta": 100.62}, "sites": [["Ca", "2a", 0, 0, 0], ["Ir", "2d", 0, 0.5, 0.5], ["F", "4i", 0.2197, 0, 0.6727], ["F", "8j", 0.1737, 0.3359, 0.7627]], "relaxed_in": "r²SCAN+rVV10", "starting_structure": "a calculated one from the Alexandria database"}, "ground_state": {"method": "r²SCAN+rVV10", "program": "The DFT code, and the DFT code for spin–orbit coupling, in r²SCAN's locally collinear form", "energy_above_hull_meV_per_atom": 23, "band_gap_eV": 0.55, "band_gap_with_spin_orbit_eV": 0.83, "magnetic_order": "antiferromagnetic", "kind_of_order_is_decided_in_this_method": false}, "notes_on_the_results": {"notes": ["HSE06 with spin–orbit coupling isn't set up here for magnets. The change that the coupling makes in r²SCAN+rVV10 would leave a gap of 2.44 eV, but what it does to this partly filled shell there needn't hold in HSE06.", "The remaining notes are on the crystal's structure and ground state.", "The crystal lies 23 meV per atom above another structure of this formula, one built by analogy with a form of CaRhF₆, in space group R-3.", "The magnetic order is undecided, since the lowest states are too close to rank with confidence.", "The gap depends on the order: in r²SCAN+rVV10 and on the same k-points, another state, with a net moment of 1.0 μB per formula unit, has a gap that is 0.17 eV narrower.", "Spin–orbit coupling takes the ground state's largest spin moment from 0.51 to 0.03 μB.", "The two runs' gaps are 0.86 eV with the coupling and 0.57 eV without it, and the gap that is given adds that change to the ground state's own. The spins' common axis was held where it started, and another may be lower in energy.", "With spin–orbit coupling, Ir's spin density can point many ways within each atom, and r²SCAN has no unique form for that. The run with it takes the locally collinear form, which follows the spin's direction at each point. The gap and Ir's spin can depend strongly on that choice, and on the code. The projected form, which is the DFT code's default and takes only the spin along one axis, tends to give narrower gaps, and the multicollinear form wider ones. None is known to be the most accurate."]}, "run_times": {"this_property": ["HSE06 single point with band energies (16 atoms, 40 k-points, bands at 4 k-points, spin-polarised): 32 s on 16 vCPUs (AMD EPYC)."]}}